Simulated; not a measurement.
{"formula": "C10H8F5O4Re", "space_group": "P-1", "property": "electric field gradients and quadrupole couplings", "method": {"name": "r²SCAN+rVV10", "program": "dft", "known_error": "In our tests on 74 crystals, 83 quadrupole couplings of various elements lay typically 10% from the measured ones, and within 25% four times in five, though small ones can be far off."}, "notes": ["The gradients are for atoms at rest. Vzz is the tensor's principal value of largest size. A coupling is the size of eQVzz/h, for the isotope's tabulated quadrupole moment Q (Stone, IAEA, INDC(NDS)-0833, 2021). A site's number counts its element's sites in the structure's order. The gradients are calculated with harder PAW data than usual, which can change the gradients at elements other than Re by about a tenth.", "Spin–orbit coupling is left out, which can move the gradients at and beside Re. In our tests it moved some heavy elements' by next to nothing, and Bi's in Bi₂Se₃ by over half.", "Our tests had no ²H. Where water or a CH₃, NH₃ or NH₄ group turns, a measured coupling is an average, and can be far smaller.", "The remaining notes are on the crystal's structure and ground state.", "In a crystal of molecules, the gap in r²SCAN+rVV10 was typically 35 to 45% narrower than by G₀W₀ in our tests."], "caution": "Some of these results are doubtful; see the notes after them.", "values": {"sites": {"Re": {"Vzz_1e21_V_per_m2": -27.9, "asymmetry": 0.89, "Vzz_axis": "towards a neighbouring O", "isotope": "187Re", "quadrupole_coupling_size_MHz": 1310, "highest_NQR_line_MHz": 352}, "H1": {"Vzz_1e21_V_per_m2": 2.69, "asymmetry": 0.01, "isotope": "2H", "quadrupole_coupling_size_MHz": 0.186, "highest_NQR_line_MHz": 0.14}, "H2": {"Vzz_1e21_V_per_m2": 2.62, "asymmetry": 0.07, "isotope": "2H", "quadrupole_coupling_size_MHz": 0.181, "highest_NQR_line_MHz": 0.139}, "H3": {"Vzz_1e21_V_per_m2": 2.66, "asymmetry": 0.02, "isotope": "2H", "quadrupole_coupling_size_MHz": 0.184, "highest_NQR_line_MHz": 0.139}, "H4": {"Vzz_1e21_V_per_m2": 2.56, "asymmetry": 0.07, "isotope": "2H", "quadrupole_coupling_size_MHz": 0.177, "highest_NQR_line_MHz": 0.136}, "H5": {"Vzz_1e21_V_per_m2": 2.66, "asymmetry": 0.02, "isotope": "2H", "quadrupole_coupling_size_MHz": 0.184, "highest_NQR_line_MHz": 0.139}, "H6": {"Vzz_1e21_V_per_m2": 2.65, "asymmetry": 0.07, "isotope": "2H", "quadrupole_coupling_size_MHz": 0.183, "highest_NQR_line_MHz": 0.14}, "H7": {"Vzz_1e21_V_per_m2": 2.58, "asymmetry": 0.08, "isotope": "2H", "quadrupole_coupling_size_MHz": 0.178, "highest_NQR_line_MHz": 0.137}, "H8": {"Vzz_1e21_V_per_m2": 2.73, "asymmetry": 0.01, "isotope": "2H", "quadrupole_coupling_size_MHz": 0.188, "highest_NQR_line_MHz": 0.142}, "C1": {"Vzz_1e21_V_per_m2": 5.45, "asymmetry": 0.09}, "C2": {"Vzz_1e21_V_per_m2": 1.08, "asymmetry": 0.86}, "C3": {"Vzz_1e21_V_per_m2": 2.06, "asymmetry": 0.15}, "C4": {"Vzz_1e21_V_per_m2": -3.74, "asymmetry": 0.84}, "C5": {"Vzz_1e21_V_per_m2": 0.97, "asymmetry": 0.78}, "C6": {"Vzz_1e21_V_per_m2": 5.44, "asymmetry": 0.08}, "C7": {"Vzz_1e21_V_per_m2": -3.85, "asymmetry": 0.91}, "C8": {"Vzz_1e21_V_per_m2": 3.78, "asymmetry": 0.98}, "C9": {"Vzz_1e21_V_per_m2": 4.18, "asymmetry": 0.68}, "C10": {"Vzz_1e21_V_per_m2": 4.03, "asymmetry": 0.72}, "O1": {"Vzz_1e21_V_per_m2": -20.4, "asymmetry": 0.6, "isotope": "17O", "quadrupole_coupling_size_MHz": 12.6, "highest_NQR_line_MHz": 3.58}, "O2": {"Vzz_1e21_V_per_m2": 4.78, "asymmetry": 0.27, "isotope": "17O", "quadrupole_coupling_size_MHz": 2.96, "highest_NQR_line_MHz": 0.876}, "O3": {"Vzz_1e21_V_per_m2": -4.42, "asymmetry": 1.0, "isotope": "17O", "quadrupole_coupling_size_MHz": 2.74, "highest_NQR_line_MHz": 0.724}, "O4": {"Vzz_1e21_V_per_m2": 5.88, "asymmetry": 0.32, "isotope": "17O", "quadrupole_coupling_size_MHz": 3.64, "highest_NQR_line_MHz": 1.07}, "F1": {"Vzz_1e21_V_per_m2": 28.1, "asymmetry": 0.2}, "F2": {"Vzz_1e21_V_per_m2": 28.6, "asymmetry": 0.16}, "F3": {"Vzz_1e21_V_per_m2": 28.1, "asymmetry": 0.17}, "F4": {"Vzz_1e21_V_per_m2": 28.6, "asymmetry": 0.11}, "F5": {"Vzz_1e21_V_per_m2": 28.8, "asymmetry": 0.12}}}, "structure": {"cell": {"a": 6.496, "b": 9.313, "c": 9.881, "alpha": 71.57, "beta": 83.46, "gamma": 80.26}, "sites": [["Re", "2i", 0.0467, 0.0869, 0.3368], ["H", "2i", 0.0391, 0.4668, 0.6898], ["H", "2i", 0.1469, 0.795, 0.22], ["H", "2i", 0.1462, 0.306, 0.8268], ["H", "2i", 0.1251, 0.6937, 0.4067], ["H", "2i", 0.2715, 0.3871, 0.5062], ["H", "2i", 0.3798, 0.1173, 0.5404], ["H", "2i", 0.4041, 0.0811, 0.7264], ["H", "2i", 0.4411, 0.3472, 0.6457], ["C", "2i", 0.0391, 0.7505, 0.3106], ["C", "2i", 0.1072, 0.347, 0.7152], ["C", "2i", 0.2347, 0.8038, 0.7695], ["C", "2i", 0.2892, 0.8356, 0.8883], ["C", "2i", 0.2991, 0.3196, 0.6167], ["C", "2i", 0.3155, 0.1505, 0.6346], ["C", "2i", 0.3665, 0.6882, 0.7289], ["C", "2i", 0.4035, 0.3516, 0.0854], ["C", "2i", 0.4578, 0.3908, 0.1995], ["C", "2i", 0.4675, 0.7613, 0.9598], ["O", "2i", 0.0994, 0.1181, 0.6644], ["O", "2i", 0.1041, 0.2542, 0.3467], ["O", "2i", 0.178, 0.9426, 0.4843], ["O", "2i", 0.1875, 0.0629, 0.188], ["F", "2i", 0.1726, 0.9418, 0.9391], ["F", "2i", 0.2299, 0.4222, 0.0203], ["F", "2i", 0.3259, 0.6445, 0.6193], ["F", "2i", 0.342, 0.5062, 0.2378], ["F", "2i", 0.4841, 0.201, 0.9296]], "relaxed_in": "r²SCAN+rVV10", "starting_structure": "a measured one from the Crystallography Open Database"}, "ground_state": {"method": "r²SCAN+rVV10", "program": "dft", "energy_above_hull_meV_per_atom": 353, "magnetic_order": "none"}, "notes_on_the_results": {"notes": ["By Löwdin's projections, Re's d orbitals hold 4.61 electrons, and dxy + dx²−y² − (dxz + dyz)/2 − dz² is −0.03, with z along the axis of Vzz. These counts move charge from anions to cations, so they compare only between sites with like neighbours, and to about 0.03 electron. A positive imbalance makes Vzz more positive, but uneven p orbitals, which aren't counted, often outweigh it.", "Where the asymmetry is near 1, Vzz's sign and axis say little.", "The remaining notes are on the crystal's structure and ground state.", "Its volume ends 6% smaller than in the measured structure from which it began. The calculation leaves out thermal and zero-point expansion."]}, "run_times": {"this_property": ["r²SCAN+rVV10 single point with electric field gradients (56 atoms, 72 k-points, 800 eV cutoff): 4.0 min on 16 vCPUs (Intel Xeon).", "r²SCAN+rVV10 single point (56 atoms, 72 k-points): 67 s on 16 vCPUs (Intel Xeon).", "Together these used 82 vCPU-minutes."]}}